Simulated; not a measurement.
{"step": "AlCl2I* → AlCl2* + I*", "face": "Al₃Sc(111)", "about": "Part of a network of reactions for the thermal atomic layer deposition of Al3Sc on itself. The slab was cut from the crystal at rev-vdW-DF2's lattice (a = 4.094 Å), and is 7.3 Å thick, with its lowest 50% of atoms held and Al and Sc outermost. In rev-vdW-DF2 it had the lowest surface energy of 9 endings of 5 low-index faces that aren't polar, each in its smallest cell, at chemical potentials midway between those of the film's equilibria with its two neighbouring solids. In rev-vdW-DF2's tests of this slab with Cl, CO and an adatom, a finer k-mesh than the energies' moved an energy of adsorption by up to 0.03 eV (2.3%), a wider cell (where the site was the same) by 0.04 eV (2.8%), and more held layers by 0.11 eV (7.6%), where the percentages are of those energies' mean size.", "method": "Plane-wave PAW DFT in our DFT code. rev-vdW-DF2 made the structures and vibrations, from starts that learned potentials proposed, and r²SCAN+rVV10, optB88-vdW and RPBE are single points on those structures. optB88-vdW is close kin to rev-vdW-DF2, so their agreement shows little, and RPBE has no dispersion, so it binds large fragments too weakly. A star marks what is adsorbed. Each fragment is alone in its cell on a clean face, where a film that grows is crowded and rough. Energies are electronic, with no zero-point energy unless they say so. The slab is Al48Sc16, with its lowest 32 atoms held, in a cell of 1.16 nm² by 25 Å, with a dipole correction. Its k-mesh is 2×2 shifted for structures and 3×3 shifted for energies, which are extrapolated from a Gaussian smearing of 0.2 eV. Each energy had a search for lower electronic states. rev-vdW-DF2's also tested for a magnet, and the other methods have spin only where it found one. Wavenumbers are with the slab held still, so by the reduced mass the stretch of a bond to one of its atoms is too low, by up to about half where that atom is much the lighter. Reactants and products are each at their lowest found, and apart, from runs that aren't among those timed here. Free molecules and solids were relaxed in rev-vdW-DF2 too, in cells and meshes of their own, and each method has one cutoff for them and the slab. Atoms count as bonded within 1.22 times the sum of their covalent radii plus 0.1 Å, and hollows of different stacking aren't told apart.", "search": "The learned potential PET-MAD began 18 scans and 40 guesses with the bonds half made, and refined the lowest, which it also tried at 24 other places. Another learned potential climbed from 32 copies of the lowest tops. DFT tried 4 of the lowest paths, and a lower one may exist. Moves between sites and conformers are taken to be faster than the step. One calculator jumped between all these structures, which is the likely cause of any warning on its trajectory's energy.", "known_errors": ["Against 15 barriers of small molecules on Ru, Rh, Ir and NiAl, derived from measurements (three are those of functionals that match molecular beams, one of them RPBE), the mean absolute error was 0.41 eV (46% of the mean size) in rev-vdW-DF2, 0.50 (55%) in r²SCAN+rVV10, 0.35 (39%) in optB88-vdW and 0.16 (18%) in RPBE. On average rev-vdW-DF2 put the 7 from the gas 0.56 eV (77%) too low, the 5 splittings on the surface 0.29 eV (31%) too low and the 3 recombinations 0.28 eV (22%) too high. In rev-vdW-DF2, 29 differences between them of over 0.2 eV (0.87 on average) were 58% off, and 86% had the right sign. So rev-vdW-DF2 missed our pass mark (0.2 eV and 25%, with differences under 50% off and 85% right in sign). RPBE met it. Trends between faces are barely tested. No measured case had a halogen, a precursor or a large ligand, or was on Mo or a silicide.", "In all 26 whole reactions that were checked against tabulated enthalpies (of metal halides, carbonyls and RuO₄), all four methods put the way from the gaseous precursor to the film too far uphill, by a mean 1.6 to 1.9 eV a molecule (47% to 57% of the mean size). Their spread doesn't show this error, and how it's shared among the steps is unknown.", "A random 162 steps were searched again on PET-MAD alone, about three times as hard and from another seed. In rev-vdW-DF2 its top was over 0.1 eV lower (about 14% of a typical barrier) in 24, and that much higher in 11. Only 10 of the lower ones were converged saddles that lead to the products, and those were at most 0.5 eV lower.", "As a test of the program alone, VASP made r²SCAN+rVV10 single points on the same structures for 1099 steps of smaller fragments without spin. Its barriers differed from our DFT code's by a mean 0.004 eV (0.6% of their mean size), and by at most 0.03."], "outcome": "The top is a saddle that was converged on DFT's forces, with a negative curvature along its mode. DFT relaxations from its two sides gave the structures before and after it. Those could stop at 0.05 eV/Å, so either may be a shelf and no true minimum.", "top_above_the_reactants_eV": {"rev-vdW-DF2": 0.09, "r²SCAN+rVV10": 0.11, "optB88-vdW": 0.1, "RPBE": 0.11, "range": "0.02 eV, 20% of their mean size (0.02 eV without RPBE)"}, "top_above_the_free_molecule_eV": {"rev-vdW-DF2": -2.09, "r²SCAN+rVV10": -2.13, "optB88-vdW": -2.11, "RPBE": -1.08, "range": "1.05 eV, 57% of their mean size (0.04 eV without RPBE)", "signs": "agree"}, "reaction_energy_eV": {"rev-vdW-DF2": -0.14, "r²SCAN+rVV10": -0.17, "optB88-vdW": -0.13, "RPBE": -0.18, "range": "0.05 eV, 32% of their mean size (0.04 eV without RPBE)", "signs": "agree"}, "rates": {"about": "By transition-state theory, at kT/h over the highest in free energy of the top and the two sides, with no tunnelling, diffusion or count of equivalent paths. Where two fragments meet, a constant is per site, and is to be multiplied by both coverages. The adsorbate's atoms vibrate harmonically on a rigid slab, with imaginary modes and those under 50 cm⁻¹ raised to that, which understates the entropy of what is loosely bound.", "°C": [200, 300, 400], "forward": {"rev-vdW-DF2_zero_point_change_to_the_top_eV": -0.01, "rev-vdW-DF2_prefactor_over_the_top_at_300_°C_per_s": "4.1e+12", "log10_rate_constant_per_s": {"rev-vdW-DF2": [11.7, 11.9, 12.0], "r²SCAN+rVV10": [11.5, 11.7, 11.8], "optB88-vdW": [11.6, 11.8, 11.9], "RPBE": [11.5, 11.7, 11.8], "range": [0.2, 0.2, 0.2], "range_without_RPBE": [0.2, 0.2, 0.2]}}, "backward": {"rev-vdW-DF2_zero_point_change_to_the_top_eV": -0.01, "rev-vdW-DF2_prefactor_over_the_top_at_300_°C_per_s": "2.7e+12", "log10_rate_constant_per_s": {"rev-vdW-DF2": [10.0, 10.4, 10.7], "r²SCAN+rVV10": [9.5, 10.0, 10.4], "optB88-vdW": [10.0, 10.5, 10.8], "RPBE": [9.3, 9.9, 10.3], "range": [0.7, 0.6, 0.5], "range_without_RPBE": [0.5, 0.5, 0.4]}}, "from_the_gas": {"about": "Of an ideal gas that is trapped at every collision, and then either leaves or takes this step, on 15 sites a nm².", "collisions_per_site_and_s_at_10_Pa": [5400.0, 4900.0, 4500.0], "log10_chance_per_collision": {"rev-vdW-DF2": [0.0, 0.0, 0.0], "r²SCAN+rVV10": [0.0, 0.0, 0.0], "optB88-vdW": [0.0, 0.0, 0.0], "RPBE": [0.0, 0.0, 0.0], "range": [0.0, 0.0, 0.0], "range_without_RPBE": [0.0, 0.0, 0.0]}}}, "in_rev-vdW-DF2": {"apart": {"AlCl2I*": "Al to 2 Al and 1 Sc; Cl to 1 Sc; I to 1 Al and 1 Sc", "AlCl2*": "Al to 2 Al and 1 Sc; Cl to 1 Sc", "I*": "I to 2 Al and 1 Sc"}, "along_the_path": {"before": {"eV_against_the_top_on_the_structures_mesh": -0.09, "parting_Al1–I4_Å": 2.81, "bonded": "Al to 2 Al and 1 Sc; Cl to 1 Sc; I to 1 Al and 1 Sc"}, "top": {"eV_against_the_top_on_the_structures_mesh": 0.0, "parting_Al1–I4_Å": 3.48, "bonded": "Al to 1 Al and 1 Sc; Cl to 1 Sc; I to 2 Al and 1 Sc"}, "after": {"eV_against_the_top_on_the_structures_mesh": -0.2, "parting_Al1–I4_Å": 4.56, "bonded": "Al to 2 Al and 1 Sc; Cl to 1 Sc; I to 2 Al and 1 Sc"}}, "at_the_top": {"bonds_to_the_slab_Å": {"Al1–Al(s)": [2.55], "Al1–Sc(s)": [2.96], "Cl3–Sc(s)": [2.72], "I4–Sc(s)": [2.94], "I4–Al(s)": [3.02, 3.1]}, "own_bonds_Å": {"Al1–Cl2": 2.11, "Al1–Cl3": 2.21}, "bader_charge_e": -1.21, "bader_charges_e": {"Al1": 1.04, "Cl2": -0.8, "Cl3": -0.83, "I4": -0.62}, "work_function_eV": {"clean": 4.43, "with_it": 4.89}, "d_band_centre_of_the_bonded_atoms_when_clean_eV": 1.95, "largest_move_of_a_slab_atom_Å": 0.17, "wavenumbers_cm-1": "61i 27 43 50 59 69 84 103 141 195 397 520", "structure_Å": "Al1 0.00 0.00 2.17; Cl2 -1.12 -0.53 3.89; Cl3 2.15 0.14 2.65; I4 -0.99 3.33 2.36; Sc(s) 1.95 -0.03 -0.06; Al(s) -1.03 -0.02 -0.16; Sc(s) -0.96 4.96 -0.08; Al(s) -2.52 2.44 -0.08; Al(s) 0.60 2.48 -0.15"}}, "notes": ["No barrier was sought between the gas and its adsorbed state."], "run_times": ["a search for a fragment's poses with the learned potential PET-MAD (68 atoms): 387 s on 16 vCPUs (AMD EPYC).", "a search for a step's saddles with the learned potential PET-MAD (68 atoms): 438 s on 16 vCPUs (AMD EPYC).", "rev-vdW-DF2 search for a saddle and its ends in our DFT code, with the learned potential PET-MAD choosing the steps, 2 runs (68 atoms): 357 to 513 s each on 16 vCPUs (AMD EPYC).", "rev-vdW-DF2 relaxation of a slab in our DFT code (64 atoms): 17 s on 16 vCPUs (AMD EPYC).", "rev-vdW-DF2 single point on a slab in our DFT code, with a search for lower electronic states, 3 runs (64 to 68 atoms): 14 to 179 s each on 16 vCPUs (AMD EPYC).", "r²SCAN+rVV10 single point on a slab in our DFT code, with a search for lower electronic states, 2 runs (64 to 68 atoms): 59 to 94 s each on 16 vCPUs (AMD EPYC).", "optB88-vdW single point on a slab in our DFT code, with a search for lower electronic states, 2 runs (64 to 68 atoms): 23 to 39 s each on 16 vCPUs (AMD EPYC).", "RPBE single point on a slab in our DFT code, with a search for lower electronic states, 2 runs (64 to 68 atoms): 12 to 27 s each on 16 vCPUs (AMD EPYC).", "searches for saddles and their ends with a learned potential, and not DFT (68 atoms): 23 s on one shared H100.", "rev-vdW-DF2 force constants of an adsorbate by finite differences in our DFT code (68 atoms): 275 s on 16 vCPUs (AMD EPYC)."]}